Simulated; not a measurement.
{"formula": "CaAlOsO6", "space_group": "P-31c", "property": "a calculation that gave no result", "of": {"calculation": "magnetocrystalline anisotropy", "settings": {"functional": "r2SCAN", "self-consistent": false}}, "method": {"name": "magnetocrystalline anisotropy, for the crystal as relaxed in r²SCAN", "program": "dft"}, "notes": ["The remaining notes are on the crystal's structure and ground state.", "Without a U, r²SCAN can turn an insulating oxide or halide with moments into a metal.", "The magnetic orders were compared without spin–orbit coupling, which is strong on Os, and can change which is lowest.", "r²SCAN can give a metal moments that are too large, or that the real one lacks, and can choose the wrong order."], "caution": "The crystal's structure or ground state is in some doubt; see the notes after the results.", "structure": {"cell": {"a": 4.998, "c": 10.026}, "sites": [["Ca", "2b", 0, 0, 0], ["Al", "2c", "1/3", "2/3", 0.25], ["Os", "2d", "2/3", "1/3", 0.25], ["O", "12i", 0.0012, 0.3754, 0.6465]], "relaxed_in": "r²SCAN", "starting_structure": "a calculated one from the Alexandria database"}, "ground_state": {"method": "r²SCAN", "program": "dft", "energy_above_hull_meV_per_atom": 28, "magnetic_order": "ferromagnetic", "kind_of_order_is_decided_in_this_method": false}, "notes_on_the_results": {"notes": ["The anisotropy is not settled, since the spins' response to spin–orbit coupling could not be solved in second variation. Self-consistent runs, which don't need that response, weren't made.", "The remaining notes are on the crystal's structure and ground state.", "The magnetic order is undecided, since the lowest states are too close to rank with confidence.", "The Os ions lie on a symmetry axis and, by a rough count from the net moment, may have their d level partly filled, and no run started from a Jahn–Teller distortion that alternates from ion to ion. So r²SCAN could have missed a gap that needs such a distortion, or an order of the orbitals or charges.", "Spin–orbit coupling takes the ground state's density of states at the Fermi level from 0.11 to 0.18 per eV per atom."]}, "run_times": {"this_calculation": ["r²SCAN single point with force-theorem magnetic anisotropy, stopped by an error (18 atoms, 256 k-points, spin-polarised): 49 s on 16 vCPUs (Intel Xeon).", "r²SCAN single point (18 atoms, 256 k-points, spin-polarised): 19 s on 16 vCPUs (Intel Xeon).", "pymatgen, Ewald sums of magnetic dipoles: 1 s on 4 vCPUs (AMD EPYC).", "Together these used 18 vCPU-minutes."]}}